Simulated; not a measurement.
{"material": "amorphous SiO₂/largely crystalline HfO₂ with an oxide layer of 75% Nd and 25% Sr", "family": "dipole layers between amorphous silica and largely crystalline hafnia", "design": {"dopant": "Nd", "codopant": "Sr", "share": 25}, "added_cations_1e14_per_cm2": {"Nd": 5.44, "Sr": 1.81}, "method": "Learned potentials made this structure. NEP89 quenched the two films, and PET-MAD relaxed them, and then, with every mass set to 25 u, melted the middle of the stack at 5000 K, held it at 3200 K for 4.5 ps, cooled it to 1400 K in 9 ps and then to 100 K, and relaxed it. r²SCAN in our DFT code at 500 eV (PAW, Γ point, dipole correction) then relaxed it for up to 12 steps, towards 0.12 eV/Å. Atoms tagged 0 stayed where the potentials put them, and those tagged 2 moved as one body. The undoped stacks' and crystalline oxides' values were calculated beforehand in our DFT code, with the same PAW files. A threshold shift is the vacuum step of a blank, which is the same stack with a layer of HfO₂, less this stack's. The learned potential is poor for open 4f shells, so it melted La in place of Nd, and only the DFT relaxation tells the two apart. There Nd is trivalent, with its 4f electrons held in the core, so their levels are left out of the gap.", "check_against_measurements": "This method missed its check: for six elements, differences between mean shifts were 0.32 V off, where 0.25 was allowed and predicting no change gives 0.44. That supports a large change's direction, and not its size. The other quantities are unchecked. No measured shift was compared for Nd. Measured with Sr alone, in other stacks: the most negative of five caps of unknown dose (Kirsch et al., Applied Physics Letters, 2008), whose shifts were 0.25 to 0.6 V in size (Sivasubramani et al., VLSI Symposium 2007).", "limits": "There is no silicon channel, gate metal or fixed charge, and the layer was put at the interface by hand. The potentials have no explicit long-range electrostatics. PET-MAD's energies favour large dipoles more than r²SCAN's do, so it probably exaggerates differences between layers. The slab's free faces can set its gap. The melt's height is fixed by an assumed volume for each oxide, which the added thickness mostly repeats.", "note": "This is one small glass. Its step scatters from glass to glass by 0.6 to 1.2 V, depending on the layer, so only the mean of many is a prediction. A state's shares are as our DFT code divides it among the atoms, and another division would give other shares.", "caution": "Some of these results are doubtful; see the notes after them.", "zero_of_the_shifts": "The blank only adds HfO₂ to HfO₂, which should shift nothing, yet its vacuum step lies 0.26 ± 0.05 V from that of the stack with no layer, for an unknown cause. So the zero of these shifts is unsure by about that much, and those from the blank were mostly more negative than the measured ones.", "threshold_shift_of_all_cells_V": {"mean": -0.916, "standard_error": 0.079, "cells": 127, "mean_from_the_stack_with_no_layer": -0.652}, "r2SCAN": {"vacuum_step_hafnia_less_silica_eV": -0.549, "slab_gap_eV": 4.225, "highest_filled_state_shares": {"O": 0.96, "Si": 0.03, "Hf": 0.0, "Nd": 0.01, "Sr": 0.01}, "lowest_empty_state_shares": {"O": 0.42, "Si": 0.0, "Hf": 0.54, "Nd": 0.03, "Sr": 0.0}, "threshold_shift_V": -1.095, "largest_force_left_eV_per_angstrom": 0.099, "dopants": {"Nd": {"effective_coordination_number": 5.06, "oxygen_bond_angstrom": 2.385, "share_of_its_oxygens_on_Si": 0.46, "share_of_its_oxygens_on_Hf": 0.54}, "Sr": {"effective_coordination_number": 5.83, "oxygen_bond_angstrom": 2.551, "share_of_its_oxygens_on_Si": 0.92, "share_of_its_oxygens_on_Hf": 0.08}}, "Si_O_Si_bridges": 42, "oxygens_on_one_Si": 12, "O_O_bonds": 0}, "structure_from_the_learned_potentials": {"cell_angstrom": [10.5, 10.5, 30.0], "elements": "O O O O O O Si Si Si O O O Si O Si Si Si Si O O O O O Si O O O Si O O Si O O O Si O O O Si O O Si O O O O O Si Si O Si O O O O O Si O O Si O Si O Si Si Si O O Si O O O O Hf Hf O Hf Hf O O Hf O O O Hf O O O O O O O Hf O Hf O O O O O Hf Hf O O O Hf Hf Hf O Hf O Hf O O O Hf O Hf O O O O O Hf O O O O O Hf O O Hf O Hf O O O Hf O O Hf Hf O O O O O Nd O Nd O Nd O Nd Sr O Sr Nd O Nd O O", "tags": "1100110000001101000110000111010110110110110000010000101110000101010101111222211212222121212221212122212221121111211212122121111222121111111122121111111111111111111", "positions_angstrom": [[8.678, 6.992, 12.718], [2.957, 5.313, 10.888], [2.245, 6.961, 6.237], [9.739, 0.756, 5.45], [10.338, 1.262, 10.752], [6.324, 10.37, 10.76], [4.377, 3.445, 7.018], [8.325, 4.834, 6.799], [2.793, 5.748, 7.165], [3.972, 4.904, 6.386], [1.731, 2.239, 9.088], [9.006, 8.667, 5.778], [3.629, 0.508, 11.648], [0.566, 5.923, 12.09], [6.05, 4.673, 9.026], [6.48, 0.898, 12.066], [5.438, 9.182, 6.855], [8.047, 7.608, 6.575], [8.058, 1.578, 7.221], [9.613, 2.352, 15.171], [3.954, 7.696, 10.947], [2.16, 9.079, 7.988], [0.265, 2.458, 7.027], [9.608, 6.411, 8.81], [4.755, 3.789, 8.579], [7.108, 4.051, 10.051], [5.894, 8.295, 12.668], [10.209, 10.198, 11.31], [3.973, 8.956, 6.179], [6.207, 4.373, 12.503], [6.451, 1.424, 7.099], [7.426, 2.132, 11.697], [2.23, 4.14, 13.17], [10.213, 9.863, 7.657], [9.448, 5.867, 11.928], [0.901, 3.627, 11.022], [1.187, 9.284, 5.58], [5.438, 5.984, 9.782], [9.822, 1.037, 16.107], [9.506, 5.06, 7.911], [9.177, 6.222, 10.322], [1.69, 4.791, 11.826], [5.422, 9.258, 8.498], [1.712, 4.614, 7.637], [3.032, 2.526, 6.905], [6.487, 8.022, 6.448], [5.645, 2.652, 6.387], [3.839, 6.384, 10.028], [9.346, 2.083, 6.361], [3.34, 6.514, 8.478], [2.411, 8.58, 6.452], [6.914, 4.845, 7.646], [6.942, 0.256, 13.442], [8.411, 7.38, 8.184], [0.63, 9.424, 10.145], [8.745, 9.56, 11.309], [1.18, 2.111, 10.586], [0.404, 7.352, 8.581], [8.251, 6.157, 5.862], [1.647, 2.975, 7.659], [6.047, 0.08, 6.295], [4.317, 8.151, 12.54], [5.942, 1.275, 8.632], [7.382, 3.751, 11.645], [10.173, 9.781, 6.036], [5.355, 0.053, 9.477], [8.738, 3.546, 5.877], [3.874, 0.247, 10.058], [0.667, 8.96, 8.601], [4.884, 1.385, 12.256], [0.157, 10.2, 12.861], [2.301, 1.46, 11.643], [6.458, 8.727, 15.894], [2.055, 4.468, 23.017], [9.052, 4.462, 23.023], [0.303, 0.327, 22.726], [0.308, 7.052, 24.119], [7.324, 8.225, 20.404], [5.568, 4.142, 20.884], [7.306, 5.577, 22.739], [7.563, 7.655, 17.218], [7.306, 0.328, 22.732], [5.558, 5.908, 24.55], [0.288, 3.048, 22.535], [3.804, 1.799, 24.118], [3.555, 6.436, 19.557], [2.053, 0.659, 24.536], [2.023, 4.293, 20.882], [5.552, 3.096, 24.503], [1.959, 1.895, 19.787], [2.063, 8.352, 24.482], [3.822, 8.301, 22.53], [0.3, 1.8, 24.118], [3.879, 2.49, 15.166], [3.813, 7.054, 24.118], [3.772, 7.106, 13.652], [9.059, 8.349, 24.496], [9.326, 1.764, 20.398], [2.059, 5.912, 24.542], [2.047, 3.098, 24.485], [5.559, 9.713, 23.014], [0.314, 8.504, 20.327], [9.055, 0.654, 24.543], [3.808, 0.328, 22.724], [5.563, 8.35, 24.493], [8.897, 0.368, 19.07], [4.791, 3.203, 16.74], [5.558, 4.463, 23.026], [4.546, 1.269, 17.674], [3.572, 2.918, 20.387], [2.135, 9.182, 20.84], [7.432, 3.144, 20.384], [5.55, 0.653, 24.541], [0.789, 6.804, 19.658], [5.893, 6.839, 17.84], [7.302, 1.8, 24.125], [5.779, 6.931, 20.605], [9.054, 9.713, 23.016], [7.147, 1.541, 19.181], [9.061, 5.906, 24.547], [3.812, 3.049, 22.537], [8.449, 7.315, 19.12], [3.81, 5.576, 22.734], [5.522, 0.288, 19.148], [9.049, 4.246, 20.888], [7.026, 4.28, 18.738], [4.75, 5.05, 15.965], [9.046, 3.097, 24.501], [7.3, 3.046, 22.54], [2.057, 9.718, 23.01], [8.99, 9.452, 20.878], [0.305, 5.574, 22.733], [3.954, 8.176, 20.427], [4.882, 1.496, 20.515], [0.328, 3.154, 20.29], [8.974, 10.181, 15.852], [3.922, 4.017, 18.639], [9.43, 1.608, 17.612], [5.423, 5.476, 19.246], [5.608, 9.469, 20.874], [0.302, 8.299, 22.533], [7.311, 7.054, 24.125], [1.885, 5.541, 18.666], [7.312, 8.298, 22.535], [0.424, 4.112, 18.558], [6.578, 2.712, 16.189], [0.136, 9.776, 18.799], [4.079, 9.277, 18.783], [4.094, 7.453, 16.157], [2.222, 6.452, 17.035], [5.429, 0.296, 15.326], [3.555, 9.67, 12.557], [2.295, 0.127, 17.745], [8.373, 6.192, 16.276], [4.397, 4.637, 13.751], [1.347, 1.895, 14.024], [0.928, 0.739, 16.076], [7.143, 7.895, 10.714], [8.494, 3.928, 16.694], [7.232, 9.54, 18.74], [8.598, 9.093, 13.77], [8.829, 4.368, 12.092], [3.578, 9.699, 15.962]]}, "structure_after_r2SCAN": {"cell_angstrom": [10.5, 10.5, 30.0], "elements": "O O O O O O Si Si Si O O O Si O Si Si Si Si O O O O O Si O O O Si O O Si O O O Si O O O Si O O Si O O O O O Si Si O Si O O O O O Si O O Si O Si O Si Si Si O O Si O O O O Hf Hf O Hf Hf O O Hf O O O Hf O O O O O O O Hf O Hf O O O O O Hf Hf O O O Hf Hf Hf O Hf O Hf O O O Hf O Hf O O O O O Hf O O O O O Hf O O Hf O Hf O O O Hf O O Hf Hf O O O O O Nd O Nd O Nd O Nd Sr O Sr Nd O Nd O O", "tags": "1100110000001101000110000111010110110110110000010000101110000101010101111222211212222121212221212122212221121111211212122121111222121111111122121111111111111111111", "positions_angstrom": [[8.665, 7.042, 12.714], [2.93, 5.319, 10.868], [2.245, 6.961, 6.237], [9.739, 0.756, 5.45], [10.271, 1.263, 10.678], [6.267, 10.403, 10.768], [4.377, 3.445, 7.018], [8.325, 4.834, 6.799], [2.793, 5.748, 7.165], [3.972, 4.904, 6.386], [1.731, 2.239, 9.088], [9.006, 8.667, 5.778], [3.574, 0.516, 11.581], [0.541, 5.918, 12.089], [6.05, 4.673, 9.026], [6.378, 0.956, 12.054], [5.438, 9.182, 6.855], [8.047, 7.608, 6.575], [8.058, 1.578, 7.221], [9.724, 2.49, 15.1], [3.952, 7.702, 10.92], [2.16, 9.079, 7.988], [0.265, 2.458, 7.027], [9.608, 6.411, 8.81], [4.755, 3.789, 8.579], [7.109, 4.046, 10.039], [5.906, 8.326, 12.604], [10.156, 10.214, 11.29], [3.973, 8.956, 6.179], [6.136, 4.429, 12.459], [6.451, 1.424, 7.099], [7.367, 2.169, 11.731], [2.228, 4.146, 13.137], [10.213, 9.863, 7.657], [9.421, 5.905, 11.935], [0.859, 3.63, 10.999], [1.187, 9.284, 5.58], [5.433, 5.984, 9.77], [9.869, 1.144, 16.015], [9.506, 5.06, 7.911], [9.171, 6.242, 10.32], [1.66, 4.787, 11.801], [5.422, 9.258, 8.498], [1.712, 4.614, 7.637], [3.032, 2.526, 6.905], [6.487, 8.022, 6.448], [5.645, 2.652, 6.387], [3.835, 6.38, 10.023], [9.346, 2.083, 6.361], [3.34, 6.514, 8.478], [2.411, 8.58, 6.452], [6.914, 4.845, 7.646], [6.802, 0.311, 13.44], [8.411, 7.38, 8.184], [0.597, 9.423, 10.142], [8.686, 9.585, 11.275], [1.116, 2.109, 10.561], [0.404, 7.352, 8.581], [8.251, 6.157, 5.862], [1.647, 2.975, 7.659], [6.047, 0.08, 6.295], [4.33, 8.188, 12.493], [5.942, 1.275, 8.632], [7.33, 3.786, 11.646], [10.173, 9.781, 6.036], [5.329, 0.062, 9.467], [8.738, 3.546, 5.877], [3.827, 0.25, 9.994], [0.667, 8.96, 8.601], [4.791, 1.456, 12.16], [0.082, 10.232, 12.84], [2.223, 1.428, 11.602], [6.628, 8.809, 15.762], [2.192, 4.64, 22.964], [9.189, 4.633, 22.97], [0.44, 0.498, 22.673], [0.445, 7.223, 24.066], [7.438, 8.404, 20.341], [5.704, 4.316, 20.816], [7.443, 5.749, 22.686], [7.647, 7.706, 17.141], [7.443, 0.5, 22.68], [5.694, 6.079, 24.497], [0.424, 3.22, 22.482], [3.941, 1.97, 24.065], [3.668, 6.562, 19.562], [2.19, 0.83, 24.483], [2.152, 4.48, 20.824], [5.689, 3.268, 24.45], [2.095, 2.09, 19.691], [2.2, 8.523, 24.429], [3.959, 8.472, 22.477], [0.436, 1.971, 24.065], [3.915, 2.644, 15.118], [3.95, 7.225, 24.065], [3.808, 7.143, 13.625], [9.196, 8.52, 24.443], [9.485, 1.968, 20.288], [2.196, 6.083, 24.489], [2.184, 3.27, 24.432], [5.695, 9.885, 22.961], [0.477, 8.723, 20.277], [9.192, 0.825, 24.49], [3.944, 0.5, 22.671], [5.7, 8.521, 24.44], [8.999, 0.53, 19.034], [4.854, 3.359, 16.659], [5.695, 4.634, 22.973], [4.639, 1.417, 17.645], [3.696, 3.108, 20.328], [2.282, 9.362, 20.801], [7.584, 3.347, 20.331], [5.686, 0.825, 24.488], [0.918, 7.071, 19.476], [5.912, 6.971, 17.708], [7.439, 1.971, 24.072], [5.906, 7.103, 20.504], [9.191, 9.884, 22.963], [7.242, 1.671, 19.276], [9.198, 6.078, 24.494], [3.949, 3.221, 22.484], [8.483, 7.442, 19.034], [3.947, 5.747, 22.68], [5.611, 0.45, 19.146], [9.197, 4.444, 20.835], [7.145, 4.405, 18.642], [4.929, 5.163, 15.843], [9.182, 3.268, 24.448], [7.437, 3.218, 22.487], [2.193, 9.889, 22.957], [9.119, 9.614, 20.807], [0.441, 5.746, 22.68], [4.078, 8.321, 20.381], [4.913, 1.629, 20.488], [0.475, 3.346, 20.222], [9.018, 10.322, 15.656], [4.052, 4.184, 18.552], [9.35, 1.712, 17.483], [5.542, 5.634, 19.164], [5.736, 9.63, 20.828], [0.439, 8.47, 22.48], [7.447, 7.225, 24.072], [2.024, 5.728, 18.593], [7.449, 8.469, 22.482], [0.568, 4.287, 18.489], [6.619, 2.711, 16.133], [0.303, 10.021, 18.772], [4.174, 9.431, 18.754], [4.25, 7.582, 16.004], [2.456, 6.56, 16.953], [5.661, 0.425, 15.481], [3.533, 9.676, 12.483], [2.457, 0.275, 17.683], [8.4, 6.223, 16.216], [4.354, 4.722, 13.721], [1.477, 1.917, 14.026], [0.972, 0.85, 16.102], [7.137, 7.905, 10.663], [8.517, 3.957, 16.568], [7.326, 9.71, 18.66], [8.48, 9.167, 13.692], [8.772, 4.416, 12.089], [3.734, 9.834, 15.935]]}, "notes_on_the_results": {"known_limit": "Where our DFT code holds a lanthanide's 4f shell in the core, it uses pslibrary's PAW files with an added f projector. That projector was set by agreement with VASP, so a repeat in VASP isn't wholly independent. "}, "run_times": ["melt and quench of 2 cells with the learned potential PET-MAD, 64 runs (163 atoms): 2,033 to 6,012 s each on 4 vCPUs (AMD EPYC, Intel Xeon).", "r²SCAN relaxation in our DFT code, 127 runs (163 atoms): 137 to 803 s each on 16 vCPUs (AMD EPYC, Intel Xeon).", "HSE06 single point in our DFT code, 4 runs (163 atoms): 498 to 912 s each on 16 vCPUs (AMD EPYC, Intel Xeon)."]}